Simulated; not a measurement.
{"formula": "Sc4Pd3Ag", "space_group": "P4/mmm", "property": "Bader charges", "method": {"name": "r²SCAN, with Bader's analysis of the density", "program": "our DFT code", "known_error": "In our tests on over 100 crystals, our DFT code's and VASP's mean charges of an element differed by 0.01 e in the median, and by about 0.3 e at most, in perchlorates, where our DFT code's match a calculation with all the electrons."}, "notes": ["Sites are numbered by element in the order of the structure's list, and are given only where an element's atoms differ by 0.05 e or more.", "A Bader charge is not an oxidation state: in a salt it's usually smaller, and in an alloy it also counts how the atoms share the space.", "Our own script averages the atoms' charges, and gives any maximum of the density on a bond between two like atoms of a non-metal or metalloid to those atoms.", "Electrons between the atoms, as in an electride, count as an atom's unless the density has a maximum there."], "caution": "The crystal's structure or ground state is in some doubt; see the notes after the results.", "structure": {"cell": {"a": 4.707, "c": 6.626}, "sites": [["Sc", "4i", 0, 0.5, 0.2452], ["Pd", "1a", 0, 0, 0], ["Pd", "1b", 0, 0, 0.5], ["Pd", "1c", 0.5, 0.5, 0], ["Ag", "1d", 0.5, 0.5, 0.5]], "relaxed_in": "r²SCAN", "starting_structure": "a calculated one from the Alexandria database"}, "values": {"mean_charges_e": {"Sc": 1.59, "Pd": -1.67, "Ag": -1.34}, "charges_of_unlike_sites_e": {"Pd1": -1.61, "Pd2": -1.7, "Pd3": -1.7}, "mean_basin_volumes_Å3": {"Sc": 11.2, "Pd": 25.8, "Ag": 24.8}}, "ground_state": {"method": "r²SCAN", "program": "our DFT code", "energy_above_hull_meV_per_atom": 8, "magnetic_order": "none"}, "notes_on_the_results": {"notes": ["The remaining notes are on the crystal's structure and ground state.", "Another structure of this formula, one built by analogy with a form of Pd₃AgCd₄, in space group P4/mmm too but with its atoms arranged differently, lies 8 meV per atom below the crystal."]}, "run_times": {"this_property": ["Our DFT code, r²SCAN single point with Bader charges (8 atoms, 640 k-points): 22 s on 4 vCPUs (AMD EPYC)."]}}